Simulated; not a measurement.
{"fragment": "cyclo[CH2CH2CH2CH2CH2]", "formula": "C5H10", "face": "CsCl-type RuSi(110)", "about": "Part of a network of reactions for the thermal atomic layer deposition of RuSi on itself. The slab was cut from the crystal at rev-vdW-DF2's lattice (a = 2.931 Å), and is 6.3 Å thick, with its lowest 50% of atoms held and Ru and Si outermost. In rev-vdW-DF2 it had the lowest surface energy of 8 endings of 5 low-index faces that aren't polar, each in its smallest cell, at chemical potentials midway between those of the film's equilibria with its two neighbouring solids. In rev-vdW-DF2's tests of this slab with Cl, CO and an adatom, a finer k-mesh than the energies' moved an energy of adsorption by up to 0.03 eV (1.5%), a wider cell (where the site was the same) by 0.02 eV (1.1%), and more held layers by 0.04 eV (2.2%), where the percentages are of those energies' mean size. The film is taken to be this form of the crystal, though it may grow in another, or be amorphous.", "method": "Plane-wave PAW DFT. rev-vdW-DF2 made the structures and vibrations, from starts that learned potentials proposed, and r²SCAN+rVV10, optB88-vdW and RPBE are single points on those structures. optB88-vdW is close kin to rev-vdW-DF2, so their agreement shows little, and RPBE has no dispersion, so it binds large fragments too weakly. A star marks what is adsorbed. Each fragment is alone in its cell on a clean face, where a film that grows is crowded and rough. Energies are electronic, with no zero-point energy unless they say so. The slab is Ru32Si32, with its lowest 32 atoms held, in a cell of 0.97 nm² by 25 Å, with a dipole correction. Its k-mesh is 2×2 shifted for structures and 3×3 for energies, which are extrapolated from a Gaussian smearing of 0.2 eV. Each energy had a search for lower electronic states. rev-vdW-DF2's also tested for a magnet, and the other methods have spin only where it found one. Free molecules and solids were relaxed in rev-vdW-DF2 too, in cells and meshes of their own, and each method has one cutoff for them and the slab. Atoms count as bonded within 1.22 times the sum of their covalent radii plus 0.1 Å, and hollows of different stacking aren't told apart. Wavenumbers are with the slab held still, so by the reduced mass the stretch of a bond to one of its atoms is too low, by up to about half where that atom is much the lighter.", "search": "The learned potential PET-MAD relaxed 112 starts, which were made by docking it at random sites. It then tried 96 changes to the lowest. Another learned potential relaxed 144 more starts. DFT relaxed 5 of the proposed structures.", "known_errors": ["Against 9 binding energies of H, O and small molecules on Ru, Rh and Ir, derived from measurements, the mean absolute error was 0.33 eV (29% of the mean size) in rev-vdW-DF2, 0.49 (43%) in r²SCAN+rVV10, 0.33 (29%) in optB88-vdW and 0.29 (25%) in RPBE. In rev-vdW-DF2, all of them were too strong. RPBE's error is mostly that of NH₃ and two alkanes, which it binds too weakly or not at all. In rev-vdW-DF2, 7 differences between them of over 0.2 eV (0.61 on average) were 25% off, and 100% had the right sign. So rev-vdW-DF2 missed our pass mark (0.2 eV and 25%, with differences under 50% off and 85% right in sign). Trends between faces are barely tested. No measured case had a halogen, a precursor or a large ligand, or was on Mo or a compound.", "A random 75 early fragments were searched again, about three times as hard and from another seed. In rev-vdW-DF2 that found a state over 0.1 eV lower (3% of a mean formation energy) in 6 of them, by at most 0.8 eV. The larger ones among them had had about 50 to 65 starts on PET-MAD, where later ones have 112."], "adsorption_energy_eV": {"reaction": "cyclo[CH2CH2CH2CH2CH2](g) → cyclo[CH2CH2CH2CH2CH2]*", "rev-vdW-DF2": -0.56, "r²SCAN+rVV10": -0.66, "optB88-vdW": -0.62, "RPBE": 0.32, "range": "0.98 eV, 181% of their mean size (0.10 eV without RPBE)", "signs": "differ, but only by RPBE's"}, "formation_energy_eV": {"reaction": "5 CH4(g) → cyclo[CH2CH2CH2CH2CH2]* + 5 H2(g)", "rev-vdW-DF2": 2.9, "r²SCAN+rVV10": 3.27, "optB88-vdW": 2.86, "RPBE": 4.43, "range": "1.57 eV, 47% of their mean size (0.41 eV without RPBE)", "signs": "agree"}, "desorption": {"about": "Whole, by detailed balance with an ideal gas, assuming that every collision sticks with no barrier, on 15 sites a nm². It may react sooner. The adsorbate's atoms vibrate harmonically on a rigid slab, with imaginary modes and those under 50 cm⁻¹ raised to that, which understates the entropy of what is loosely bound.", "°C": [200, 300, 400], "rev-vdW-DF2_zero_point_change_on_adsorbing_eV": -0.04, "free_energy_of_adsorption_at_10_Pa_eV": {"rev-vdW-DF2": [0.62, 0.86, 1.11], "r²SCAN+rVV10": [0.52, 0.77, 1.01], "optB88-vdW": [0.56, 0.8, 1.05]}, "log10_rate_constant_per_s": {"rev-vdW-DF2": [10.6, 11.5, 12.2], "r²SCAN+rVV10": [9.5, 10.7, 11.5], "optB88-vdW": [9.9, 11.0, 11.7], "range": [1.1, 0.8, 0.7]}, "unbound_at_this_structure_or_too_weakly_bound_for_a_rate_in": ["RPBE"]}, "in_rev-vdW-DF2": {"bonded": "no bond to the slab", "bonds_to_the_slab_Å": "none, and the nearest contact is 2.19 Å", "own_bonds_Å": {"C1–C4": 1.55, "C4–C7": 1.54, "C7–C10": 1.53, "C1–C13": 1.54, "C10–C13": 1.53}, "bader_charge_e": -0.0, "bader_charges_e": {"C1": 0.03, "C4": 0.03, "C7": 0.03, "C10": 0.04, "C13": 0.03}, "work_function_eV": {"clean": 5.14, "with_it": 4.5}, "largest_move_of_a_slab_atom_Å": 0.05, "wavenumbers_cm-1": "30 33 64 86 111 127 154 294 537 603 735 785 834 871 885 896 921 952 1013 1028 1129 1147 1161 1177 1223 1229 1233 1264 1296 1298 1356 1367 1424 1429 1449 2571 2592 2921 2932 2937 2963 2964 2982 2991 2997", "poses_and_their_eV_above_it_on_the_structures_mesh": [["no bond to the slab", 0.0], ["no bond to the slab", 0.07], ["no bond to the slab", 0.1]], "structure_Å": "C1 0.00 0.00 3.60; H2 0.39 -0.78 2.92; H3 -0.03 -0.45 4.60; C4 0.89 1.27 3.60; H5 1.76 1.18 2.92; H6 1.30 1.46 4.60; C7 -0.03 2.43 3.18; H8 0.25 3.41 3.60; H9 0.02 2.56 2.06; C10 -1.44 1.96 3.53; H11 -2.23 2.52 3.00; H12 -1.62 2.09 4.62; C13 -1.40 0.47 3.18; H14 -1.51 0.37 2.07; H15 -2.22 -0.12 3.61"}, "run_times": ["a search for a fragment's poses with the learned potential PET-MAD (79 atoms): 777 s on 16 vCPUs (Intel Xeon).", "relaxations with a learned potential, and not DFT (79 atoms): 25 s on one shared H100.", "rev-vdW-DF2 relaxation of a slab, 6 runs (64 to 79 atoms): 22 to 406 s each on 16 vCPUs (AMD EPYC, Intel Xeon).", "rev-vdW-DF2 single point on a slab, with a search for lower electronic states, 3 runs (64 to 79 atoms): 13 to 382 s each on 16 vCPUs (AMD EPYC, Intel Xeon).", "r²SCAN+rVV10 single point on a slab, with a search for lower electronic states, 2 runs (64 to 79 atoms): 79 to 90 s each on 16 vCPUs (AMD EPYC).", "optB88-vdW single point on a slab, with a search for lower electronic states, 2 runs (64 to 79 atoms): 22 to 45 s each on 16 vCPUs (AMD EPYC, Intel Xeon).", "RPBE single point on a slab, with a search for lower electronic states, 2 runs (64 to 79 atoms): 19 to 79 s each on 16 vCPUs (AMD EPYC, Intel Xeon).", "rev-vdW-DF2 force constants of an adsorbate by finite differences in the DFT code, 3 runs (79 atoms): 291 to 502 s each on 16 vCPUs (AMD EPYC, Intel Xeon)."]}